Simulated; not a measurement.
{"formula": "La3Y4Ag", "space_group": "P4/mmm", "property": "orbital make-up of the electronic states", "method": {"name": "r²SCAN, with Löwdin's projections of the states", "program": "our DFT code", "known_error": "In our tests on 61 crystals, our DFT code and VASP agreed within 0.05 eV on a centre and 1 point on a share nine times in ten, but another choice of orbitals often changes a share by 10 to 60% of itself, and typically moves a centre by 0.1 eV, or by 0.3 for an early metal's d and 0.7 for a metal's p."}, "notes": ["Our DFT code projects the states on free atoms' orbitals, made orthogonal by Löwdin's method, and our own script averages over energy, so counts and shares are approximate.", "A shell's centre is the mean energy of the middle 80% of its filled states, over all its element's atoms, and its marks are the means around their 10% and 90% points. Its count includes its share of the bonds, so a formally empty shell has one too.", "Energies are from the Fermi level, and states are counted down to −12 eV, or −17 for La 5d and Y 4d. A shell may have gaps between its marks, so its centre is a mean and needn't be a level. Weight in a distant band can pull a mark far out, and the centre too.", "Densities of states are of both spins, and are converged to about 5%, except beside narrow peaks and in dips. Those at the Fermi level are averaged over about 0.1 eV, so beside a steep edge they take in its tail.", "The rest of the states lies in shells that aren't named, such as most elements' outer s, or in no orbital, as between the atoms. Most metals' empty p shells aren't projected on, so their neighbours' counts and shares take in part of that weight.", "The d shells of La and Y are wide enough to take in part of the neighbours' states, so their weight in the filled states and at the Fermi level can be too high.", "The f shell of La is empty in the free atom, so its count is mixed in from other states, and its weight in the filled states and at the Fermi level depends much on the projection.", "The remaining notes are on the crystal's structure and ground state.", "r²SCAN can give a metal moments that are too large, or that the real one lacks, and can choose the wrong order."], "values": {"filled_shells": {"La 5d": {"electrons_per_atom": 2.5, "centre_eV": -0.97, "lower_mark_eV": -2.0, "upper_mark_eV": -0.3}, "La 4f": {"electrons_per_atom": 0.1, "centre_eV": -0.59, "lower_mark_eV": -1.3, "upper_mark_eV": -0.1}, "Y 4d": {"electrons_per_atom": 1.9, "centre_eV": -1.02, "lower_mark_eV": -3.1, "upper_mark_eV": -0.3}, "Ag 4d": {"electrons_per_atom": 9.7, "centre_eV": -5.18, "lower_mark_eV": -5.4, "upper_mark_eV": -4.9}}, "states_at_the_fermi_level_per_eV_per_atom": 0.75, "mean_states_per_eV_per_atom_in_ranges_from_the_fermi_level": {"−1.5 to 0 eV": 1.18, "−0.3 to 0 eV": 0.81, "0 to 0.3 eV": 0.91, "0 to 1.5 eV": 1.38}, "shares_at_the_fermi_level_percent": {"Y 4d": 47, "La 5d": 36, "La 4f": 4, "Ag 4d": 1, "the rest": 12}, "states_at_the_fermi_level_per_eV_per_atom_of_its_element": {"La 5d": 0.71, "La 4f": 0.081, "Y 4d": 0.71, "Ag 4d": 0.044}}, "structure": {"cell": {"a": 3.749, "c": 18.529}, "sites": [["La", "1a", 0, 0, 0], ["La", "2g", 0, 0, 0.2709], ["Y", "2h", 0.5, 0.5, 0.1357], ["Y", "2h", 0.5, 0.5, 0.4074], ["Ag", "1b", 0, 0, 0.5]], "relaxed_in": "r²SCAN", "starting_structure": "a calculated one from the Alexandria database"}, "ground_state": {"method": "r²SCAN", "program": "our DFT code", "energy_above_hull_meV_per_atom": 19, "magnetic_order": "antiferromagnetic"}, "notes_on_the_results": {"notes": ["Within 1.5 eV of the Fermi level the density of states, per eV and atom and averaged over about 0.1 eV, is highest (2.05) at +1.30 eV. Within 1.5 eV of the Fermi level it is lowest (0.75) at the Fermi level."]}, "run_times": {"this_property": ["Our DFT code, r²SCAN single point with density of states, 2 runs (8 atoms, 300 k-points, 1,296-point k-mesh for the density of states, spin-polarised): 2.4 to 5.2 min each on 16 vCPUs (AMD EPYC)."]}}